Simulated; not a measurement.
{"material": "amorphous Al₂Mg₂O₅ on monolayer MoTe₂", "family": "amorphous insulators on monolayer channels", "design": {"channel": "MoTe2", "host": "Al", "guest": "Mg", "share": 0.5, "nitrogen": 0}, "what": "one periodic stack of amorphous Al₂Mg₂O₅ and monolayer MoTe₂, with two interfaces", "formula": "Al38Mg38Mo12H8O99Te24", "method": "A stack is periodic, with one perfect trigonal prismatic sheet of 12 formula units between the two faces of a film of the insulator. The film was melted and quenched alone by the learned potential PET-MAD, with every mass set to 25 u, and four hydrogens on each face, which extra anions balance (two H₂O in an oxide). Restraints kept it within 21 Å, the anions apart, and each hydrogen on an anion near its face. That potential, with D3's dispersion, laid the sheet on the film and set the stack's height. Then r²SCAN+rVV10 relaxed its atoms for up to about eight steps at Γ, and r²SCAN at one other k-point lined up the sheet and the film's middle by the potentials at their atoms. The insulator's edges are medians over 6 cells of the glass alone, which PET-MAD quenched and r²SCAN relaxed. They are from PBE0 with 1/ε∞ of exact exchange, in one snapshot of PET-MAD's zero-point and 300 K vibrations. The sheet is cut from the 2H crystal, as r²SCAN+rVV10 relaxes that. Its edges are the free sheet's in HSE06, each moved as spin–orbit coupling moves r²SCAN's. The code is our DFT code, but for the crystal, the spin–orbit shifts and the glass's ε∞, which are VASP's.", "check_against_measurements": {"summary": "This method failed its check, against 20 barriers for holes by photoemission on MoS₂ and WS₂ of one or more layers. A change of insulator was 1.31 eV off (root mean square), where 0.5 was allowed and predicting no change gives 1.28. The values were 1.0 eV off, and the worst, one each of TiO₂ and ZnO, 2.5 eV. Three changes of channel on silica were 0.95 eV off, against 0.57. Six conduction edges by internal photoemission were from 0.4 eV too low to 1.4 eV too high. These figures are from before hydrogen was tethered to the anions in the melt. The channel's gap, which the barrier for electrons subtracts, is unchecked, as are the density, the permittivity and the bonds.", "properties": {}}, "caveats": ["The barriers rest on the dipoles of the film's faces, which the potential and the assumed amount of hydrogen set, and the standard errors leave that out. The potential feels no long-range field, and nothing keeps a film unpolarised. So a stack's barriers are for the film's middle, between faces whose own can differ by 2 eV. An insulator that is grown on a sheet may meet it quite differently, and its screening of the sheet's gap isn't included.", "A stack has a gap if r²SCAN gives it over 0.3 eV at its one k-point. The others are averaged in, and the mean is unsound if they are the majority.", "By our own rule, a cell is partly crystallised if its cations' strongest Bragg peak is over half a perfect crystal's. Glassy ones have 0.15 to 0.4 of it, and some lie between.", "The hybrid's gaps of these glasses can miss those of real films by about 2 eV either way. Silica's is 9.9 eV against a measured 8.9 (Afanas'ev and Stesmans, 2000).", "The quick quench leaves defects in some films, such as molecules of water, or silicon with under four anions."], "this_stack": {"electron_barrier_ev": 2.139, "hole_barrier_ev": 3.08, "r2scan_gap_at_one_k_point_ev": 1.485}, "mean_of_all_stacks": {"electron_barrier_ev": 2.152, "hole_barrier_ev": 3.067, "percent_with_a_gap": 100.0}, "partly_crystallised": false, "strongest_bragg_peak_of_the_cations": 0.125, "closest_pair_across_without_hydrogen": {"atoms": "Te–O", "angstrom": 2.97}, "hydrogens_on_no_anion": 0, "oxygens_with_two_or_more_hydrogens": 0, "quench_ps": 14.7, "structure_from_learned_potential": {"lattice_angstrom": [[12.271, 0.0, 0.0], [-6.135, 10.627, 0.0], [0.0, 0.0, 26.397]], "sites_fractional": [["Mo", 0.1988, 0.678, 0.0602], ["Te", 0.8665, 0.3453, 0.9926], ["Te", 0.8671, 0.3459, 0.1273], ["Mo", 0.3649, 0.0108, 0.0611], ["Te", 0.0319, 0.6783, 0.9923], ["Te", 0.0323, 0.6779, 0.1287], ["Mo", 0.1995, 0.1783, 0.0626], ["Te", 0.8659, 0.8466, 0.9924], ["Te", 0.8654, 0.8448, 0.1287], ["Mo", 0.3651, 0.5113, 0.0603], ["Te", 0.0357, 0.1782, 0.994], ["Te", 0.0315, 0.1787, 0.13], ["Mo", 0.5311, 0.8445, 0.0602], ["Te", 0.1988, 0.5112, 0.9921], ["Te", 0.1997, 0.5121, 0.1283], ["Mo", 0.5317, 0.3456, 0.061], ["Te", 0.1987, 0.0122, 0.9935], ["Te", 0.1974, 0.0087, 0.1296], ["Mo", 0.7003, 0.679, 0.0602], ["Te", 0.3639, 0.3433, 0.9931], ["Te", 0.3663, 0.3468, 0.1295], ["Mo", 0.8666, 0.0126, 0.0614], ["Te", 0.5316, 0.6772, 0.9926], ["Te", 0.5339, 0.6785, 0.1274], ["Mo", 0.6978, 0.1801, 0.0605], ["Te", 0.3651, 0.8449, 0.9922], ["Te", 0.3648, 0.8434, 0.1288], ["Mo", 0.8656, 0.5125, 0.0603], ["Te", 0.5304, 0.1783, 0.9927], ["Te", 0.5316, 0.179, 0.129], ["Mo", 0.0317, 0.8447, 0.0607], ["Te", 0.6982, 0.5108, 0.9924], ["Te", 0.6996, 0.5124, 0.1287], ["Mo", 0.0338, 0.3449, 0.0607], ["Te", 0.6995, 0.0136, 0.9943], ["Te", 0.6972, 0.0127, 0.1277], ["Al", 0.755, 0.6068, 0.5792], ["Mg", 0.1089, 0.4655, 0.779], ["O", 0.2591, 0.0422, 0.2655], ["Al", 0.3769, 0.6464, 0.7294], ["Al", 0.8355, 0.9731, 0.6781], ["O", 0.775, 0.9418, 0.2307], ["Mg", 0.4512, 0.2255, 0.5478], ["Mg", 0.0088, 0.6601, 0.5489], ["O", 0.5945, 0.5332, 0.5772], ["O", 0.7117, 0.6206, 0.7714], ["O", 0.4538, 0.0748, 0.3371], ["O", 0.8106, 0.9841, 0.6134], ["Al", 0.5995, 0.497, 0.4279], ["O", 0.9525, 0.3099, 0.7968], ["O", 0.0315, 0.4858, 0.2242], ["O", 0.505, 0.2907, 0.2828], ["Mg", 0.5307, 0.2303, 0.7904], ["O", 0.0469, 0.5922, 0.794], ["Mg", 0.349, 0.0292, 0.6904], ["O", 0.0116, 0.6189, 0.4766], ["O", 0.878, 0.0624, 0.3403], ["O", 0.1004, 0.8394, 0.5728], ["O", 0.3368, 0.0363, 0.5434], ["O", 0.019, 0.7902, 0.275], ["O", 0.1673, 0.9269, 0.4645], ["O", 0.1935, 0.0346, 0.6579], ["Mg", 0.658, 0.1318, 0.7268], ["Al", 0.642, 0.8981, 0.7519], ["O", 0.2037, 0.0668, 0.8331], ["Al", 0.8595, 0.2076, 0.4627], ["Al", 0.1511, 0.0594, 0.3041], ["O", 0.223, 0.2034, 0.4404], ["Al", 0.6669, 0.7399, 0.3607], ["O", 0.0945, 0.3725, 0.7166], ["O", 0.1471, 0.5419, 0.4091], ["Al", 0.4629, 0.9486, 0.3128], ["Al", 0.062, 0.5074, 0.4637], ["O", 0.8233, 0.7661, 0.5734], ["Mg", 0.435, 0.6578, 0.6029], ["Mg", 0.198, 0.6278, 0.6212], ["Mg", 0.8713, 0.4121, 0.7753], ["Mg", 0.5188, 0.4056, 0.6288], ["Al", 0.9243, 0.3865, 0.2692], ["O", 0.1625, 0.7766, 0.3653], ["O", 0.1208, 0.0774, 0.534], ["Al", 0.3888, 0.2644, 0.4404], ["Al", 0.1114, 0.4716, 0.3508], ["Mg", 0.6212, 0.8428, 0.2719], ["O", 0.9142, 0.371, 0.4641], ["Mg", 0.285, 0.3377, 0.3573], ["O", 0.8172, 0.7903, 0.8545], ["O", 0.3747, 0.5362, 0.5438], ["Al", 0.1028, 0.1719, 0.4855], ["Mg", 0.2079, 0.0471, 0.4067], ["O", 0.5861, 0.2888, 0.5996], ["O", 0.7814, 0.8187, 0.7049], ["O", 0.71, 0.4448, 0.4276], ["O", 0.3646, 0.0233, 0.7656], ["O", 0.4557, 0.1345, 0.8544], ["O", 0.4711, 0.7366, 0.4575], ["O", 0.2132, 0.2772, 0.6541], ["O", 0.437, 0.3168, 0.7846], ["O", 0.6136, 0.993, 0.2953], ["Mg", 0.8257, 0.6683, 0.2998], ["O", 0.3442, 0.739, 0.5771], ["O", 0.5609, 0.033, 0.5793], ["O", 0.9727, 0.0787, 0.8079], ["O", 0.8923, 0.1339, 0.8909], ["Al", 0.0395, 0.7941, 0.3417], ["Al", 0.324, 0.4868, 0.8298], ["O", 0.5415, 0.7484, 0.7223], ["Mg", 0.758, 0.138, 0.3321], ["Al", 0.6161, 0.7484, 0.4703], ["O", 0.0281, 0.7658, 0.6824], ["Mg", 0.5396, 0.4548, 0.3236], ["O", 0.3193, 0.8416, 0.279], ["O", 0.6634, 0.8519, 0.5238], ["O", 0.5557, 0.9679, 0.7721], ["O", 0.7655, 0.7882, 0.3067], ["Al", 0.0665, 0.0154, 0.7908], ["Mg", 0.2067, 0.682, 0.8285], ["O", 0.2997, 0.8654, 0.8372], ["O", 0.9794, 0.8532, 0.7767], ["Mg", 0.8211, 0.4822, 0.365], ["Mg", 0.363, 0.9896, 0.474], ["O", 0.079, 0.9516, 0.3546], ["O", 0.4556, 0.6972, 0.2436], ["Mg", 0.3309, 0.6817, 0.506], ["O", 0.7211, 0.4887, 0.3021], ["O", 0.3004, 0.8033, 0.4661], ["O", 0.6996, 0.2688, 0.3439], ["Mg", 0.1366, 0.7612, 0.4385], ["O", 0.9874, 0.0837, 0.6937], ["O", 0.6591, 0.8665, 0.894], ["O", 0.5672, 0.5275, 0.6904], ["Al", 0.3106, 0.0124, 0.8306], ["Al", 0.2657, 0.7436, 0.334], ["O", 0.9625, 0.1398, 0.4553], ["O", 0.608, 0.743, 0.6241], ["Al", 0.9397, 0.6097, 0.6624], ["O", 0.3207, 0.736, 0.7605], ["Mg", 0.5161, 0.5049, 0.7732], ["Al", 0.8082, 0.7846, 0.7775], ["O", 0.7642, 0.3322, 0.2422], ["Mg", 0.8106, 0.1357, 0.5901], ["O", 0.7819, 0.5489, 0.6397], ["Al", 0.3863, 0.1496, 0.3053], ["O", 0.1511, 0.4448, 0.6082], ["Mg", 0.0052, 0.7046, 0.7558], ["Mg", 0.3796, 0.9123, 0.5875], ["Mg", 0.6265, 0.7175, 0.8576], ["Mg", 0.2075, 0.2217, 0.5825], ["O", 0.8856, 0.5369, 0.7219], ["Al", 0.7325, 0.837, 0.5802], ["Mg", 0.624, 0.9986, 0.5146], ["O", 0.9693, 0.4608, 0.3286], ["Al", 0.1467, 0.1343, 0.6863], ["Al", 0.6028, 0.1599, 0.6212], ["O", 0.4842, 0.5579, 0.8442], ["O", 0.4529, 0.3816, 0.3948], ["Al", 0.3943, 0.894, 0.7791], ["Mg", 0.9658, 0.199, 0.7436], ["Al", 0.2051, 0.4444, 0.5479], ["O", 0.3526, 0.513, 0.7623], ["Mg", 0.78, 0.3985, 0.6001], ["O", 0.7541, 0.0332, 0.7162], ["O", 0.7695, 0.2439, 0.6286], ["O", 0.2792, 0.8746, 0.6494], ["O", 0.1635, 0.536, 0.5133], ["Al", 0.66, 0.3289, 0.2917], ["O", 0.8211, 0.5279, 0.5458], ["Mg", 0.8861, 0.9535, 0.2856], ["O", 0.7575, 0.131, 0.4107], ["Al", 0.2797, 0.2317, 0.8021], ["O", 0.904, 0.2378, 0.2784], ["O", 0.9064, 0.6684, 0.3646], ["Al", 0.4006, 0.6092, 0.3017], ["Mg", 0.8209, 0.9715, 0.8556], ["O", 0.5832, 0.5894, 0.4784], ["Mg", 0.0286, 0.2429, 0.8459], ["O", 0.5334, 0.7283, 0.332], ["O", 0.2168, 0.535, 0.8418], ["O", 0.3185, 0.5854, 0.6682], ["O", 0.7137, 0.8313, 0.4174], ["O", 0.223, 0.3172, 0.8348], ["O", 0.2483, 0.5959, 0.3167], ["Al", 0.6281, 0.695, 0.6838], ["Mg", 0.5779, 0.1488, 0.4001], ["Al", 0.1957, 0.4109, 0.6662], ["Al", 0.477, 0.4706, 0.5309], ["Mg", 0.1895, 0.868, 0.2477], ["O", 0.7872, 0.1469, 0.5204], ["Al", 0.1373, 0.8735, 0.6387], ["Al", 0.0024, 0.1967, 0.3109], ["O", 0.4051, 0.134, 0.4308], ["O", 0.385, 0.3269, 0.5778], ["O", 0.5255, 0.9991, 0.4542], ["O", 0.2766, 0.1751, 0.3416], ["O", 0.4096, 0.8401, 0.3657], ["O", 0.6931, 0.2879, 0.7632], ["Al", 0.4379, 0.8442, 0.4299], ["Mg", 0.7208, 0.5218, 0.7143], ["O", 0.0227, 0.5878, 0.6146], ["O", 0.6386, 0.5922, 0.3739], ["O", 0.389, 0.4651, 0.3076], ["O", 0.056, 0.1078, 0.2765], ["Mg", 0.8301, 0.4755, 0.4778], ["Mg", 0.8313, 0.013, 0.409], ["O", 0.1468, 0.2933, 0.5291], ["O", 0.5268, 0.1101, 0.6791], ["O", 0.1185, 0.3298, 0.344], ["Al", 0.1685, 0.9662, 0.5292], ["O", 0.7159, 0.8558, 0.7972], ["O", 0.4809, 0.3504, 0.4916], ["O", 0.1832, 0.1408, 0.7506], ["H", 0.74, 0.2544, 0.2247], ["H", 0.1127, 0.5436, 0.2381], ["H", 0.4024, 0.6907, 0.2158], ["H", 0.7872, 0.0238, 0.2232], ["H", 0.4776, 0.1541, 0.8896], ["H", 0.8682, 0.7631, 0.8718], ["H", 0.6011, 0.8925, 0.9044], ["H", 0.8452, 0.1577, 0.9126]]}, "structure_after_r2scan": {"lattice_angstrom": [[12.271, 0.0, 0.0], [-6.135, 10.627, 0.0], [0.0, 0.0, 26.397]], "sites_fractional": [["Mo", 0.2474, 0.7089, 0.0624], ["Te", 0.9154, 0.375, 0.9925], ["Te", 0.912, 0.3704, 0.129], ["Mo", 0.4162, 0.0382, 0.0616], ["Te", 0.0812, 0.7064, 0.9935], ["Te", 0.082, 0.7084, 0.1313], ["Mo", 0.248, 0.2102, 0.0631], ["Te", 0.914, 0.8744, 0.9932], ["Te", 0.9152, 0.8746, 0.1314], ["Mo", 0.4169, 0.5383, 0.0632], ["Te", 0.083, 0.2066, 0.9936], ["Te", 0.0807, 0.2073, 0.132], ["Mo", 0.5752, 0.8669, 0.0628], ["Te", 0.2485, 0.5394, 0.9954], ["Te", 0.2461, 0.538, 0.1296], ["Mo", 0.5757, 0.3702, 0.0624], ["Te", 0.2469, 0.0403, 0.9951], ["Te", 0.2469, 0.0381, 0.1288], ["Mo", 0.7488, 0.7106, 0.0625], ["Te", 0.4127, 0.3731, 0.9936], ["Te", 0.414, 0.3728, 0.1325], ["Mo", 0.9192, 0.0412, 0.0624], ["Te", 0.5796, 0.7033, 0.9944], ["Te", 0.5823, 0.7056, 0.1317], ["Mo", 0.745, 0.212, 0.0602], ["Te", 0.4136, 0.871, 0.9933], ["Te", 0.4135, 0.8727, 0.1312], ["Mo", 0.9179, 0.5403, 0.0624], ["Te", 0.577, 0.2071, 0.9925], ["Te", 0.5788, 0.2055, 0.1301], ["Mo", 0.0772, 0.87, 0.0617], ["Te", 0.7474, 0.5401, 0.9957], ["Te", 0.7476, 0.5399, 0.1295], ["Mo", 0.0776, 0.3693, 0.0618], ["Te", 0.7449, 0.0378, 0.9974], ["Te", 0.7466, 0.044, 0.1268], ["Al", 0.7449, 0.6017, 0.5786], ["Mg", 0.0992, 0.4608, 0.7793], ["O", 0.2488, 0.0291, 0.2646], ["Al", 0.3681, 0.6421, 0.7293], ["Al", 0.826, 0.9689, 0.678], ["O", 0.7614, 0.9285, 0.2293], ["Mg", 0.4409, 0.2205, 0.5476], ["Mg", 0.9996, 0.6531, 0.5486], ["O", 0.5845, 0.5275, 0.5761], ["O", 0.7038, 0.6171, 0.7718], ["O", 0.4438, 0.0655, 0.336], ["O", 0.8003, 0.9788, 0.6132], ["Al", 0.5876, 0.4885, 0.4268], ["O", 0.9433, 0.3053, 0.7976], ["O", 0.0377, 0.4879, 0.2264], ["O", 0.4963, 0.2806, 0.2803], ["Mg", 0.5214, 0.2251, 0.7908], ["O", 0.0351, 0.5862, 0.7943], ["Mg", 0.3404, 0.0263, 0.6906], ["O", 0.002, 0.6125, 0.4758], ["O", 0.8679, 0.0557, 0.3386], ["O", 0.0928, 0.8333, 0.5728], ["O", 0.3266, 0.0316, 0.543], ["O", 0.0085, 0.7799, 0.2748], ["O", 0.1574, 0.9213, 0.4642], ["O", 0.1835, 0.0301, 0.6578], ["Mg", 0.6475, 0.1268, 0.727], ["Al", 0.6315, 0.8941, 0.7516], ["O", 0.1949, 0.0637, 0.8333], ["Al", 0.8482, 0.2011, 0.4618], ["Al", 0.141, 0.048, 0.3028], ["O", 0.211, 0.1945, 0.4396], ["Al", 0.6561, 0.7305, 0.3599], ["O", 0.0851, 0.3677, 0.7169], ["O", 0.139, 0.528, 0.4101], ["Al", 0.4533, 0.9395, 0.3124], ["Al", 0.0515, 0.5, 0.4637], ["O", 0.814, 0.7611, 0.5728], ["Mg", 0.4255, 0.6525, 0.6024], ["Mg", 0.1865, 0.6192, 0.6208], ["Mg", 0.8618, 0.4078, 0.7759], ["Mg", 0.5087, 0.4016, 0.6283], ["Al", 0.9226, 0.3831, 0.2682], ["O", 0.1524, 0.7664, 0.3651], ["O", 0.1096, 0.0709, 0.5337], ["Al", 0.3771, 0.2571, 0.4395], ["Al", 0.1027, 0.4612, 0.3513], ["Mg", 0.6085, 0.8314, 0.2709], ["O", 0.9027, 0.3646, 0.4639], ["Mg", 0.2772, 0.3299, 0.3539], ["O", 0.8047, 0.7899, 0.8566], ["O", 0.3637, 0.5302, 0.5429], ["Al", 0.0914, 0.165, 0.4849], ["Mg", 0.1981, 0.04, 0.4059], ["O", 0.5764, 0.284, 0.5991], ["O", 0.7716, 0.8147, 0.7049], ["O", 0.6966, 0.4338, 0.4267], ["O", 0.3553, 0.0193, 0.7661], ["O", 0.4469, 0.1291, 0.8548], ["O", 0.4605, 0.7297, 0.4575], ["O", 0.204, 0.2722, 0.6541], ["O", 0.43, 0.3143, 0.7857], ["O", 0.6036, 0.9833, 0.2943], ["Mg", 0.8168, 0.6603, 0.2989], ["O", 0.3332, 0.7329, 0.5773], ["O", 0.5502, 0.0272, 0.5795], ["O", 0.9644, 0.0767, 0.8069], ["O", 0.8988, 0.1341, 0.8938], ["Al", 0.0291, 0.7838, 0.3415], ["Al", 0.3162, 0.4853, 0.8304], ["O", 0.5321, 0.7446, 0.7219], ["Mg", 0.7493, 0.1317, 0.3299], ["Al", 0.6057, 0.7416, 0.4697], ["O", 0.0196, 0.7607, 0.6826], ["Mg", 0.5314, 0.4468, 0.3216], ["O", 0.3107, 0.8289, 0.2783], ["O", 0.6531, 0.8452, 0.5232], ["O", 0.5443, 0.9628, 0.7719], ["O", 0.7554, 0.7792, 0.3061], ["Al", 0.0577, 0.0121, 0.7909], ["Mg", 0.195, 0.6768, 0.8289], ["O", 0.288, 0.8602, 0.8371], ["O", 0.9685, 0.8492, 0.7776], ["Mg", 0.8094, 0.4713, 0.3639], ["Mg", 0.3532, 0.9846, 0.4735], ["O", 0.0702, 0.9419, 0.3539], ["O", 0.4366, 0.6898, 0.2407], ["Mg", 0.3199, 0.6754, 0.5061], ["O", 0.7113, 0.4809, 0.3003], ["O", 0.2903, 0.7975, 0.4659], ["O", 0.691, 0.2623, 0.3411], ["Mg", 0.1264, 0.7564, 0.4387], ["O", 0.9778, 0.0791, 0.694], ["O", 0.648, 0.8779, 0.8916], ["O", 0.5582, 0.5241, 0.6901], ["Al", 0.3009, 0.0081, 0.8311], ["Al", 0.2566, 0.7338, 0.3345], ["O", 0.9508, 0.1329, 0.4547], ["O", 0.5986, 0.7379, 0.6235], ["Al", 0.9294, 0.6048, 0.6625], ["O", 0.3103, 0.7304, 0.7605], ["Mg", 0.5093, 0.5038, 0.7753], ["Al", 0.7977, 0.7813, 0.7782], ["O", 0.7641, 0.3325, 0.2404], ["Mg", 0.802, 0.1313, 0.5893], ["O", 0.7721, 0.5445, 0.6393], ["Al", 0.3769, 0.14, 0.3033], ["O", 0.1414, 0.4376, 0.6082], ["Mg", 0.9938, 0.6996, 0.7562], ["Mg", 0.3694, 0.9065, 0.5879], ["Mg", 0.6151, 0.723, 0.8592], ["Mg", 0.1969, 0.2161, 0.582], ["O", 0.8746, 0.5317, 0.7218], ["Al", 0.7232, 0.8319, 0.5796], ["Mg", 0.6131, 0.992, 0.5147], ["O", 0.9612, 0.451, 0.3289], ["Al", 0.1367, 0.1295, 0.6864], ["Al", 0.5935, 0.1553, 0.6209], ["O", 0.4763, 0.56, 0.8458], ["O", 0.4411, 0.3737, 0.3935], ["Al", 0.3828, 0.8882, 0.7794], ["Mg", 0.956, 0.194, 0.7441], ["Al", 0.1942, 0.438, 0.5476], ["O", 0.3456, 0.5107, 0.7632], ["Mg", 0.7708, 0.3939, 0.5998], ["O", 0.7445, 0.029, 0.716], ["O", 0.7602, 0.2389, 0.6278], ["O", 0.2713, 0.8721, 0.65], ["O", 0.1508, 0.531, 0.5146], ["Al", 0.6528, 0.3225, 0.2886], ["O", 0.8114, 0.5229, 0.5451], ["Mg", 0.8743, 0.9444, 0.2845], ["O", 0.747, 0.1255, 0.4094], ["Al", 0.272, 0.2285, 0.8022], ["O", 0.8976, 0.2316, 0.2757], ["O", 0.8959, 0.6579, 0.3641], ["Al", 0.39, 0.5999, 0.2994], ["Mg", 0.814, 0.9735, 0.8555], ["O", 0.5721, 0.5822, 0.477], ["Mg", 0.0256, 0.2424, 0.8458], ["O", 0.5225, 0.7172, 0.3305], ["O", 0.2065, 0.5305, 0.8421], ["O", 0.3089, 0.5792, 0.6684], ["O", 0.7026, 0.8235, 0.4163], ["O", 0.2168, 0.3152, 0.8348], ["O", 0.2389, 0.5863, 0.317], ["Al", 0.619, 0.6913, 0.6835], ["Mg", 0.5698, 0.1437, 0.3986], ["Al", 0.186, 0.4054, 0.6664], ["Al", 0.4663, 0.4645, 0.5301], ["Mg", 0.1782, 0.8536, 0.2474], ["O", 0.7757, 0.1409, 0.5196], ["Al", 0.1286, 0.8688, 0.6389], ["Al", 0.9937, 0.188, 0.3086], ["O", 0.3946, 0.1273, 0.4294], ["O", 0.3745, 0.3217, 0.5774], ["O", 0.5159, 0.9933, 0.4541], ["O", 0.2672, 0.1661, 0.3394], ["O", 0.4004, 0.8328, 0.3657], ["O", 0.684, 0.2826, 0.7636], ["Al", 0.4284, 0.8383, 0.4301], ["Mg", 0.7102, 0.517, 0.7145], ["O", 0.0119, 0.5814, 0.6149], ["O", 0.6286, 0.583, 0.3727], ["O", 0.3816, 0.4568, 0.3039], ["O", 0.0454, 0.0961, 0.2751], ["Mg", 0.82, 0.4717, 0.4766], ["Mg", 0.8199, 0.0067, 0.4076], ["O", 0.136, 0.2875, 0.528], ["O", 0.5182, 0.1085, 0.6791], ["O", 0.1101, 0.3205, 0.3419], ["Al", 0.1584, 0.9605, 0.529], ["O", 0.7065, 0.8535, 0.7971], ["O", 0.4682, 0.3434, 0.4907], ["O", 0.1754, 0.1375, 0.7506], ["H", 0.7419, 0.2553, 0.2225], ["H", 0.1194, 0.5377, 0.2417], ["H", 0.3812, 0.72, 0.2301], ["H", 0.7707, 0.0096, 0.222], ["H", 0.4691, 0.1531, 0.8896], ["H", 0.854, 0.7625, 0.8751], ["H", 0.5942, 0.9073, 0.9042], ["H", 0.8489, 0.1599, 0.9127]]}, "definitions": "The barrier for holes is the channel's valence edge less the insulator's, and that for electrons is the insulator's conduction edge less the channel's. By our own rule, the glass's valence edge passes over one filled level for every 20 anions, which in oxides usually puts it 0.2 to 0.7 eV under the highest, and with nitrogen can put it further. Its conduction edge passes over up to as many empty levels that are spread over fewer than ten atoms.", "run_times": ["r²SCAN and HSE06 on the channel in our DFT code, 2 runs (3 to 12 atoms): 17 to 235 s each on 16 vCPUs (AMD EPYC, Intel Xeon).", "melt, quench and vibrations of the glass with PET-MAD, 6 runs (126 atoms): 1,269 to 2,663 s each on 4 vCPUs (AMD EPYC, Intel Xeon).", "r²SCAN relaxation of the glass in our DFT code, 6 runs (126 atoms): 90 to 244 s each on 16 vCPUs (AMD EPYC, Intel Xeon).", "levels of the glass in our DFT code, once with HSE06 and twice with dielectric-dependent PBE0, 6 runs (126 atoms): 185 to 324 s each on 16 vCPUs (AMD EPYC).", "melt and quench of the film with PET-MAD, 16 runs (183 atoms): 3,259 to 4,164 s each on 4 vCPUs (AMD EPYC).", "relaxation of the sheet on the film with PET-MAD and D3, 16 runs (219 atoms): 639 to 955 s each on 4 vCPUs (AMD EPYC).", "r²SCAN+rVV10 relaxation of the stack in our DFT code, 16 runs (219 atoms): 109 to 239 s each on 16 vCPUs (AMD EPYC, Intel Xeon)."]}